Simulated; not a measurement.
{"formula": "MnPd2Pt8", "space_group": "C2/m", "property": "Bader charges", "method": {"name": "r²SCAN, with Bader's analysis of the density", "program": "our DFT code", "known_error": "In our tests on over 100 crystals, our DFT code's and VASP's mean charges of an element differed by 0.01 e in the median, and by about 0.3 e at most, in perchlorates, where our DFT code's match a calculation with all the electrons."}, "notes": ["A Bader charge is not an oxidation state: in a salt it's usually smaller, and in an alloy it also counts how the atoms share the space.", "Our own script averages the atoms' charges, and gives any maximum of the density on a bond between two like atoms of a non-metal or metalloid to those atoms.", "Electrons between the atoms, as in an electride, count as an atom's unless the density has a maximum there.", "The values leave out spin–orbit coupling.", "The remaining notes are on the crystal's structure and ground state.", "r²SCAN can give a metal moments that are too large, or that the real one lacks, and can choose the wrong order."], "values": {"mean_charges_e": {"Mn": 1.13, "Pd": 0.12, "Pt": -0.17}, "mean_basin_volumes_Å3": {"Mn": 9.3, "Pd": 13.9, "Pt": 16.1}}, "structure": {"cell": {"a": 14.175, "b": 3.904, "c": 6.22, "beta": 105.2}, "sites": [["Mn", "2a", 0, 0, 0], ["Pd", "4i", 0.2762, 0, 0.3675], ["Pt", "4i", 0.0901, 0, 0.4417], ["Pt", "4i", 0.1807, 0, 0.9123], ["Pt", "4i", 0.3664, 0, 0.8244], ["Pt", "4i", 0.4548, 0, 0.2727]], "relaxed_in": "r²SCAN", "starting_structure": "a calculated one from the Alexandria database"}, "ground_state": {"method": "r²SCAN", "program": "our DFT code", "energy_above_hull_meV_per_atom": 9, "magnetic_order": "antiferromagnetic"}, "run_times": {"this_property": ["Our DFT code, r²SCAN single point with Bader charges (22 atoms, 300 k-points, spin-polarised): 2.7 min on 16 vCPUs (AMD EPYC)."]}}